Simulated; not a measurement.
{"formula": "AgAu4In", "space_group": "Cmmm", "property": "optical response and colour of a metal", "method": {"name": "r²SCAN", "program": "dft", "known_error": "In our tests on 21 metals, its reflectance near 633 nm missed the measured one by 4 percentage points in the median, but by 19 to 28 in copper, TiN and AuAl₂, and in an earlier test by 38 in VN."}, "notes": ["The spectrum is that of independent particles, without local fields or spin–orbit coupling. The free electrons' damping isn't calculated, but taken as 0.1 eV. The transitions between bands are smeared by 0.1 eV, and their lifetimes, which would smooth peaks and dips, are left out.", "A reflectance is a flat surface's at normal incidence, and the colour is that of its mirror reflection in daylight. They and ε are means over polarisations. The film is free-standing and has that mean ε, and the sunlight is AM1.5G. The sphere is far smaller than the wavelength, and a value for a range is a mean over photon energy.", "r²SCAN puts the filled d bands of Au too high, so any transitions from them begin too low, in a true metal by some tenths of an eV.", "The lowest plasmon is taken as the first energy at which ε₁ rises through zero with an ε₂ under 2, or under 5 if that zero is sharp."], "values": {"unscreened_plasma_energy_of_free_electrons_eV": 8.23, "least_unscreened_plasma_energy_over_polarisations_eV": 8.09, "polarisation_of_plasmon_and_onset": "none, as they are those of the mean ε", "lowest_plasmon_eV": null, "interband_onset_eV": null, "reflectance_percent": {"450 nm": 56, "550 nm": 79, "633 nm": 83, "650 nm": 83}, "permittivity_at_633_nm": {"ε1": -17, "ε2": 8.2}, "interband_ε2": {"0.5 eV": 46, "0.75 eV": 29, "1 eV": 23, "1.25 eV": 15, "1.5 eV": 12, "2 eV": 7.1, "3 eV": 5.6, "5 eV": 4.7}, "plasmonic_quality_−ε1/ε2_at_633_nm": 2.1, "colour_CIELAB": {"L*": 91, "a*": -3, "b*": 17, "C*": 17}, "sunlight_absorbed_by_an_opaque_piece_percent": 19, "daylight_through_a_10_nm_film_percent": 41, "width_of_hyperbolic_range_eV": 0.0, "absorption_of_a_small_sphere_in_water_um2_per_um3": {"400 to 700 nm": 28, "700 to 1350 nm": 1.8}, "mean_interband_ε2_from_800_to_2500_nm": 23}, "structure": {"cell": {"a": 4.972, "b": 8.906, "c": 4.941}, "sites": [["Ag", "2a", 0, 0, 0], ["Au", "4i", 0, 0.334, 0], ["Au", "4j", 0, 0.1654, 0.5], ["In", "2c", 0.5, 0, 0.5]], "relaxed_in": "r²SCAN", "starting_structure": "a calculated one from the Alexandria database"}, "ground_state": {"method": "r²SCAN", "program": "dft", "energy_above_hull_meV_per_atom": 29, "magnetic_order": "none"}, "notes_on_the_results": {"notes": ["The free electrons' plasma energy is 8.23 eV (8.1 along a, 8.3 along b and 8.3 along c). The mean ε₁ first rises through zero at 5.75 eV, but with an ε₂ of 4.1 that is too damped to count as a plasmon. With such a loss a zero counts only if its width is under a fifth of its energy, and this one's width is 5.74 eV. The mean ε has no plasmon up to 22 eV.", "Up to 8 eV, the mean ε₂ of the transitions between bands has a local peak of 6.5 at 3.7 eV. It is already over 1 at 0.3 eV, the lowest energy that is looked at, so no onset is given.", "At 633 nm, by axis, ε is −19 + 8.8i along a, −17 + 3.8i along b and −16 + 12i along c. Depending on the polarisation, it reflects 83% along a, 90% along b and 76% along c, a contrast of 15 points by the unrounded values.", "The absorption of a small sphere of it in water has no strong, clear peak between 0.5 and 5 eV, but rises to 82 μm² per μm³ by 5 eV. The sphere's plasmon needs ε₁ near −3.5 and a small ε₂.", "From 5.57 eV to 7.05 eV, ε₁ is negative for one polarisation and positive for another, and that is the widest of several such stretches. But to count as hyperbolic it has to be larger in size than ε₂ in both, and no such range is 0.05 eV wide. Within that stretch it comes nearest at 5.75 eV, where ε is −0.01 + 4.1i along a, 0.27 + 4.2i along b and −0.27 + 4.1i along c.", "The remaining notes are on the crystal's structure and ground state.", "Another structure of this formula, one from Alexandria in space group C2/m, lies 14 meV per atom below the crystal."]}, "run_times": {"this_property": ["r²SCAN single point with independent-particle optics (6 atoms, 560 k-points, 280-point k-mesh for the optics, 89 bands, k·p interpolation between the k-points): 77 s on 4 vCPUs (Intel Xeon)."]}}